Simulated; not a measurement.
{"formula": "CrB", "space_group": "I4_1/amd", "property": "a calculation that gave no result", "of": {"calculation": "a search for hops in a learned potential", "settings": {"ion": "B", "by": "interstitial"}}, "method": {"name": "a search for hops in a learned potential, for the crystal as relaxed in r²SCAN", "program": "UPET 0.3.1, and the DFT code"}, "caution": "The crystal's structure or ground state is in some doubt; see the notes after the results.", "structure": {"origin_choice": 2, "cell": {"a": 2.907, "c": 15.594}, "sites": [["Cr", "8e", 0, 0.25, 0.0724], ["B", "8e", 0, 0.25, 0.2174]], "relaxed_in": "r²SCAN", "starting_structure": "a calculated one from the Materials Project"}, "ground_state": {"method": "r²SCAN", "program": "dft", "energy_above_hull_meV_per_atom": 0, "magnetic_order": "antiferromagnetic", "kind_of_order_is_decided_in_this_method": false}, "notes_on_the_results": {"notes": ["No barrier is given for interstitial B, since the search in the learned potential failed to reach the saddle of a hop that may decide the barrier. So DFT had no sound path to calculate. The search ran in the learned potential PET-OMat, in a supercell of 128 atoms that repeats every 8.2 Å, with the crystal's lattice held. The interstitial and its saddles were then relaxed again in a cell of 256 atoms (11.6 Å), whose energies are given. The interstitial can rest in several forms. Form A is at (0.00, 0.75, 0.08), with 2 B at 1.68 Å and 4 Cr at 1.80 to 2.05 Å. Form B, which is 0.68 eV higher, is at (0.00, 0.25, 0.41), with 3 B at 1.70 to 1.86 Å and 4 Cr at 1.80 to 2.02 Å. Energies are counted from the interstitial's lowest form. The interstitial's lowest hops are one from form A to form A, of 1.27 Å along c, with its saddle at 0.17 eV; one from form B to form B, of 1.09 Å along c, at 1.00 eV; one from form A to form A, in which 2 atoms move together, by 2.75 and 1.66 Å, at 2.08 eV; another from form A to form A, in which 2 atoms move together, by 2.75 and 1.66 Å, at 2.08 eV; one from form A to form B, of 2.37 Å, at 2.11 eV. Of 24 candidate hops, 19 were followed to a saddle. As the potential relaxes them, without DFT, the hops that it followed to a saddle cross the crystal in all three directions at 2.08 eV, which is at best an upper limit. That figure doesn't count as a value. Halfway along, and roughly relaxed by the potential in the smaller cell, one hop whose saddle wasn't reached lies at 1.76 eV. The search broke down there, so that is no result. Its band had its highest image at 2.02 eV when given up, which is no result either. Every barrier, place, length and energy here, but the perfect crystal's, comes from structures that the learned potential relaxed and DFT didn't. Fixed settings of the search for hops, unless a run says otherwise: BFGS relaxes the defect's forms to 0.015 eV/Å or for 150 steps, whichever comes first. A band starts with 5 to 9 images between its ends, and has springs of 1 eV/Å² and the improved tangent. FIRE moves it to 0.3 eV/Å or for 25 steps, and then, with its top image climbing and looser limits for the others, to 0.04 eV/Å or for 80 steps. A band that passes a resting place is split there. A top image that hasn't settled is then moved on its own, by BFGS. A hop is given up if its ends relax to other places, if over 0.12 eV/Å is left on its top image, or if an atom jumps over 2.2 Å between images. In a larger cell BFGS relaxes each form and saddle to 0.01 eV/Å or for 110 steps, with a saddle kept from moving along its band. Any band still running 120 minutes into the search is stopped, and so is any relaxation at 180 minutes. Within one search, any second potential only recalculates the energies, with no atom moved, and its figures aren't given here.", "The remaining notes are on the crystal's structure and ground state.", "The magnetic order is undecided, since the lowest states are too close to rank with confidence. DFT often gives a metal weak moments that the real one lacks, so this one's may not be real."]}, "run_times": {"this_calculation": ["The learned potential PET-OMat, relaxations and nudged elastic bands for an interstitial's hops (129 atoms, at least 19 paths, minima and saddles relaxed again with 257 atoms): 2.0 h on 16 vCPUs (AMD EPYC)."]}}